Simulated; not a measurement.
{"formula": "Ra2ScNpO6", "space_group": "Fm-3m", "property": "magnetic ground state among collinear orders", "method": {"name": "r²SCAN+U (U = 1 eV on Np)", "program": "dft", "known_error": "Our tests don't give its error for the magnetic order of a compound of Np or Pu, and it can choose the wrong order, or give one to a crystal that really has none."}, "notes": ["The moments are spins alone, and a site's is that within a sphere whose radius is about 0.4 of its atom's shortest bond.", "The values with spin–orbit coupling rest on a further run, with no atom moved and the spins started along c. All the others leave it out. A small change in an actinide's spin doesn't show that the coupling matters little.", "Nearly all the compounds of Ra from which the hull is built are copies of like elements' compounds, so a missing competing phase is likelier than usual.", "The moments on neptunium are the spins alone, without the orbital moment, which opposes the spin and is usually as large or larger. The real moments on neptunium, and their order, may be quite different, or they may vanish.", "With spin–orbit coupling a gap in r²SCAN+U is usually too narrow, so it needn't be nearer the real one than the gap without."], "caution": "Some of these results are doubtful; see the notes after them.", "values": {"magnetic_order": "antiferromagnetic", "kind_of_order_is_decided_in_this_method": true, "net_moment_μB_per_formula_unit": 0.0, "site_moments_μB": {"Np": [1.84, -1.84], "O": [0.04, -0.04]}, "with_spin_orbit": {"sizes_of_spin_moments_μB": {"Np": 1.71}}, "without_it_on_the_same_k_points": {"sizes_of_spin_moments_μB": {"Np": 1.84}}, "list_of_orders": [{"order": "the ground state's order (spins opposed in none of the Np–Np pairs at 6.05 Å and all at 6.08 Å)", "energy_meV_per_magnetic_atom": -1.2}, {"order": "spins opposed in 2/3 of the Np–Np pairs at 6.05 Å and 1/3 at 6.08 Å", "energy_meV_per_magnetic_atom": -0.5}, {"order": "parallel spins", "energy_meV_per_magnetic_atom": 0}, {"order": "spins opposed in 2/3 of the Np–Np pairs at 6.05 Å and 2/3 at 6.08 Å", "energy_meV_per_magnetic_atom": 0.2}]}, "structure": {"cell": {"a": 8.576}, "sites": [["Ra", "8c", 0.25, 0.25, 0.25], ["Sc", "4a", 0, 0, 0], ["Np", "4b", 0.5, 0.5, 0.5], ["O", "24e", 0.249, 0, 0]], "relaxed_in": "r²SCAN+U (U = 1 eV on Np)", "starting_structure": "a guess, made by putting other elements into another crystal's structure, with its cell estimated from like compounds, by learned potentials and a fit to DFT's volumes"}, "ground_state": {"method": "r²SCAN+U", "program": "dft", "energy_above_hull_meV_per_atom": 0}, "notes_on_the_results": {"notes": ["By their coarse meshes of k-points, the list's energies can be several meV off.", "Spins are opposed in half of the Np–Np pairs at 6.06 Å and in all at 8.58 Å. The spins form alternating (111) layers, 5.0 Å apart. With its spins parallel, the net moment is 2.00 μB per formula unit, which counts the spin outside the spheres too.", "This is the lowest state found from five collinear starts. The list's distances and energies, per Np, are from rougher runs with fewer k-points, on the structure relaxed from parallel spins. With the full k-points, and relaxed only where that promised a gain, this state lies 1.2 meV per Np below parallel spins. Relaxing this order promised next to no gain, so its structure is the one to which the parallel start relaxed. The list leaves out the state without moments, which lies at +592.", "An order of the f orbitals strains the crystal by up to 0.4%, which is averaged out in the structure that is given.", "The electrons with a U may settle in several states, and this is the lowest that a search found in this cell. The orbitals with a U have less symmetry than the starting structure, and the atoms were free to follow. A run that starts from free atoms' orbitals, with high parallel spins, ends instead in a metal. Before DFT's relaxation, which may have begun from a structure that a learned potential had relaxed, that lies 66 meV per atom above the lowest state that a search of the orbitals finds."]}}